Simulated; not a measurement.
{"formula": "Cu6As4S9", "space_group": "P1", "property": "point defect", "of": {"defect": "Cu on As's site", "site": ["As", "1a", 0.2558, 0.7536, 0.999]}, "method": {"name": "HSE06 supercell at one k-point, with the atoms held where r²SCAN left them after a search in PBEsol, and corrected for its size", "program": "VASP 6.6.1, with our DFT code for the band gap and the permittivities, and pydefect 0.10.1 for the correction"}, "notes": ["VASP then ran HSE06 on four of the defect's structures and on the perfect cell, with the atoms held. Those are the states that were stable in r²SCAN or might become so, with any other spin that lay lowest in PBEsol but that neither of the two could hold, and the hybrid hasn't tested any other charge. The valence-band top is the perfect cell's highest level, moved by r²SCAN's step from its k-point to the true top, and the gap of 1.1 eV is HSE06's by our DFT code.", "Only the nearest neighbours are listed, so longer bonds may be left out.", "The remaining notes are on the crystal's structure and ground state.", "r²SCAN puts Cu's and Ag's filled d levels too high, so such a compound's gap is typically 0.6 to 1.1 eV too narrow, and can close."], "caution": "Some of these results are doubtful; see the notes after them.", "structure": {"cell": {"a": 9.078, "b": 9.07, "c": 9.829, "alpha": 90.11, "beta": 107.75, "gamma": 109.44}, "sites": [["Cu", "1a", 0, 0, 0], ["Cu", "1a", 0.0441, 0.3502, 0.8063], ["Cu", "1a", 0.1327, 0.0503, 0.3971], ["Cu", "1a", 0.3369, 0.4508, 0.5994], ["Cu", "1a", 0.378, 0.7764, 0.4043], ["Cu", "1a", 0.4468, 0.143, 0.1904], ["Cu", "1a", 0.4979, 0.4978, 0.9969], ["Cu", "1a", 0.5759, 0.1692, 0.6014], ["Cu", "1a", 0.647, 0.5259, 0.3848], ["Cu", "1a", 0.6911, 0.9051, 0.1918], ["Cu", "1a", 0.8043, 0.5962, 0.8066], ["Cu", "1a", 0.8518, 0.9369, 0.6099], ["As", "1a", 0.091, 0.6983, 0.6134], ["As", "1a", 0.1764, 0.3894, 0.2177], ["As", "1a", 0.2558, 0.7536, 0.999], ["As", "1a", 0.2811, 0.0657, 0.7817], ["As", "1a", 0.5095, 0.8319, 0.7843], ["As", "1a", 0.756, 0.2549, 1.0007], ["As", "1a", 0.8713, 0.2854, 0.3738], ["As", "1a", 0.9286, 0.6106, 0.2052], ["S", "1a", 0.054, 0.1022, 0.8004], ["S", "1a", 0.0816, 0.4387, 0.5982], ["S", "1a", 0.1313, 0.7963, 0.3941], ["S", "1a", 0.2015, 0.1509, 0.2019], ["S", "1a", 0.2493, 0.4914, 1.0094], ["S", "1a", 0.3359, 0.1976, 0.6002], ["S", "1a", 0.4014, 0.5328, 0.3963], ["S", "1a", 0.4363, 0.8856, 0.2058], ["S", "1a", 0.4889, 0.2433, 0.9887], ["S", "1a", 0.549, 0.5988, 0.7955], ["S", "1a", 0.5932, 0.9258, 0.5995], ["S", "1a", 0.6343, 0.2735, 0.4048], ["S", "1a", 0.6999, 0.6543, 0.1972], ["S", "1a", 0.7409, 0.9893, 0.9866], ["S", "1a", 0.7831, 0.3352, 0.7942], ["S", "1a", 0.8367, 0.6815, 0.5946], ["S", "1a", 0.8799, 0.0429, 0.4027], ["S", "1a", 0.9964, 0.7473, 0.0107]], "relaxed_in": "r²SCAN", "starting_structure": "a measured one from the Crystallography Open Database"}, "values": {"host_band_gap_eV": 1.11, "stable_charges": [0, -1, -2], "further_charges_may_be_stable": true, "transition_levels": [{"charges": "0/-1", "above_valence_band_eV": null, "below_conduction_band_eV": null}, {"charges": "-1/-2", "above_valence_band_eV": null, "below_conduction_band_eV": null}]}, "ground_state": {"method": "r²SCAN", "program": "our DFT code", "energy_above_hull_meV_per_atom": 32, "magnetic_order": "none"}, "notes_on_the_results": {"notes": ["Charges from 0 to −4 were calculated, in a supercell of 76 atoms whose images lie 10.5 Å apart. There, at one mean-value k-point, away from Γ, VASP relaxed 18 defect structures with PBEsol, and then, with r²SCAN, the best at each charge that the defect held. A relaxation stops, often at its first step in the second functional, once it is predicted to gain under 4 meV more in the first or 8 meV in the second, and that gain is counted. One that runs out of steps may have up to 50 meV left. The size correction (after Kumagai and Oba) uses a static permittivity of 13.0 to 15.3 by axis, from our DFT code's perturbation theory with r²SCAN. That functional gives this crystal a direct gap of only 0.52 eV, so the permittivity is a rough one, from a coarse k-mesh that avoids the points of high symmetry. Of three sites it is on the one that is lowest at a charge of −2, by 0.65 and 0.74 eV in PBEsol. Its other charges were started only there, and on another site its levels may differ. Of the eight sites that As has, only three were calculated.", "A carrier is widely spread in the hybrid. In so small a cell its exchange with itself and the size correction then make its level too deep, so that isn't settled. In our tests such acceptors came out 0.15 to 0.35 eV deeper than measured.", "As the Fermi level rises through the gap, the defect's charge goes from 0 to −1, then −2. (0/−1) isn't settled, and came out 0.10 eV above the valence-band top and 1.01 eV below the conduction-band bottom. (−1/−2) isn't settled, and came out 0.58 eV above the valence-band top and 0.53 eV below the conduction-band bottom. No positive state was found to be stable in the gap.", "Counting from the valence-band top, the study from r²SCAN's energies, in the same gap, has (0/−1) at 0.02 eV; (−1/−2) at 0.29 eV.", "At a charge of −2, it has 3 S at 2.18 to 2.23 Å, where As had 3 S at 2.21 to 2.37 Å, and lies 0.7 Å off the site. At a charge of −1, with one unpaired electron and 44% of the atoms' spin on two Cu and one S, it has 3 S at 2.18 to 2.23 Å, where As had 3 S at 2.21 to 2.37 Å, and lies 0.7 Å off the site. At a charge of 0, it has 3 S at 2.18 to 2.22 Å, where As had 3 S at 2.21 to 2.37 Å, and lies 0.7 Å off the site.", "At a charge of 0 and −1 a carrier has a wide orbital, which in so small a cell gains up to 0.09 eV too much by exchange with itself, so it may be bound that much less.", "Where Cu has a partly filled d or f shell, its levels are less sure, since its structures and spins come from semilocal functionals, and a hybrid too can misplace such a shell. No run was made at a positive charge, since the search stops where PBEsol shows no level of the defect's own for more holes, so such a state isn't ruled out."], "on_the_method": {"known_error": "This sort of defect wasn't checked systematically, but donors' levels deeper than 0.1 eV were 0.3 eV from measured ones on average, and anion vacancies' 0.5 eV."}}, "run_times": {"this_property": ["Our DFT code, r²SCAN single point (38 atoms, 18 k-points): 11 s on 16 vCPUs (AMD EPYC).", "Our DFT code, HSE06 single point with band energies (38 atoms, 12 k-points, bands at 3 k-points): 6.2 min on 32 vCPUs (AMD EPYC).", "Our DFT code, r²SCAN single point with band energies (38 atoms, 36 k-points, bands at 4 k-points): 49 s on 16 vCPUs (AMD EPYC).", "Our DFT code, r²SCAN DFPT permittivity and Born charges with their ground state (38 atoms, 12 k-points): 25 min on 16 vCPUs (AMD EPYC).", "Our DFT code, r²SCAN DFPT Γ-point phonons with their ground state (38 atoms, 12 k-points): 8.3 min on 16 vCPUs (AMD EPYC).", "pydefect, finite-size charge corrections, 21 runs: 2 to 3 s each on 4 vCPUs, summing to 43 s.", "Its runs, timed or not, include those on the perfect crystal, and the semilocal search for the defect's structures."]}}